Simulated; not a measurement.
{"formula": "LaNiSb", "space_group": "P6_3/mmc", "property": "electron–phonon coupling and superconductivity", "method": {"name": "An attempt at harmonic phonons and their coupling to the electrons by linear response in PBEsol, with spin–orbit coupling", "program": "dft", "known_error": "In our tests on 11 heavy superconductors it gave 0.4 to 3.4 times the measured transition temperatures, and typically 0.8 times."}, "notes": ["The second relaxation has no spin–orbit coupling.", "It's in PBEsol since we don't run r²SCAN's linear response with spin–orbit coupling."], "values": {"electron_phonon_coupling_lambda": null, "superconducting_temperature_K": null}, "structure": {"cell": {"a": 4.396, "c": 8.54}, "sites": [["La", "2a", 0, 0, 0], ["Ni", "2c", "1/3", "2/3", 0.25], ["Sb", "2d", "1/3", "2/3", 0.75]], "relaxed_in": "r²SCAN", "starting_structure": "a calculated one from the Materials Project"}, "ground_state": {"method": "r²SCAN", "program": "dft", "energy_above_hull_meV_per_atom": 55, "magnetic_order": "none"}, "notes_on_the_results": {"notes": ["No value is given. In PBEsol it has an imaginary harmonic phonon, of 5.6i meV at Γ. The crystal may distort, or be held by its atoms' own motion, or the functional may be wrong. In that phonon, Ni has 89% of the atoms' mean square displacement. That displacement is 100% along c. Of the mean square motion between Ni and its nearest neighbours (Sb), nearly all is across the bonds. For the linear response, the crystal was first relaxed again in PBEsol, where its volume is 3.7% smaller."]}, "run_times": {"this_property": ["PBEsol single point, 2 runs (6 atoms): 4 s (81 k-points) and 7 s (864 k-points) on 4 vCPUs (AMD EPYC).", "PBEsol relaxation (6 atoms, 405 k-points, 5 steps): 24 s on 4 vCPUs (Intel Xeon).", "PBEsol+SOC DFPT electron–phonon coupling with its ground state, Boltzmann resistivity and Eliashberg equations, stopped early after an imaginary phonon (6 atoms, 486 k-points, 18-point q-mesh): 4.3 min on 60 vCPUs (Intel Xeon).", "Together these used 4.4 vCPU-hours."]}}